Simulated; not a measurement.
{"formula": "Er2RuIn", "space_group": "P4/mmm", "property": "Mössbauer parameters", "of": {"nucleus": "99Ru"}, "method": {"name": "r²SCAN", "program": "our DFT code", "known_error": "In our tests its isomer shifts missed 11 measured ones by 0.06 mm/s on average, of a range of 1.9."}, "notes": ["The parameters are for atoms at rest. Velocities are for the γ ray of 89.4 keV. The coupling is eQVzz, for the excited level's tabulated quadrupole moment Q of +231 mb (Stone, IAEA, INDC(NDS)-0833, 2021).", "The isomer shift is against Ru metal, from the density at the nucleus by a straight line that is fitted to the measured shifts of 11 sites. Four of those are complex ions, which we calculated in salts of our own choice. We haven't compared this nucleus's calculated couplings with measured ones. Any hyperfine field from the 4f moments of Er is left out.", "Spin–orbit coupling is left out, which can move the gradients at and beside In. In our tests it moved some heavy elements' by next to nothing, and Bi's in Bi₂Se₃ by over half.", "The remaining notes are on the crystal's structure and ground state.", "Er is calculated as trivalent, with its 4f electrons held in the core, so their moment and levels are left out. Its PAW file is pslibrary's, regenerated with an added f projector that was set by agreement with VASP."], "values": {"sites": {"Ru": {"isomer_shift_mm_per_s": -0.12, "quadrupole_coupling_mm_per_s": 0.42, "Vzz_1e21_V_per_m2": 5.47, "asymmetry": 0, "Vzz_axis": "along c"}}}, "structure": {"cell": {"a": 3.426, "c": 7.59}, "sites": [["Er", "2g", 0, 0, 0.2116], ["Ru", "1c", 0.5, 0.5, 0], ["In", "1d", 0.5, 0.5, 0.5]], "relaxed_in": "r²SCAN", "starting_structure": "a measured one from the Crystallography Open Database"}, "ground_state": {"method": "r²SCAN", "program": "our DFT code", "energy_above_hull_meV_per_atom": 0, "magnetic_order_without_4f_moments": "none"}, "notes_on_the_results": {"notes": ["By Löwdin's projections, Ru's d orbitals hold 7.47 electrons, and dxy + dx²−y² − (dxz + dyz)/2 − dz² is −0.07, with z along the axis of Vzz. These counts move charge from anions to cations, so they compare only between sites with like neighbours, and to about 0.03 electron. A positive imbalance makes Vzz more positive, but uneven p orbitals, which aren't counted, often outweigh it."]}, "run_times": {"this_property": ["Our DFT code, r²SCAN single point with electric field gradients (4 atoms, 11,520 k-points): 24 s on 16 vCPUs (AMD EPYC).", "Our DFT code, r²SCAN single point with electric field gradients (4 atoms, 4,536 k-points): 29 s on 4 vCPUs (AMD EPYC).", "Our DFT code, r²SCAN single point (4 atoms, 2,352 k-points): 24 s on 4 vCPUs (AMD EPYC).", "Together these used 9.9 vCPU-minutes."]}}